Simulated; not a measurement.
{"formula": "Ag2Ni2SbO6", "space_group": "C2/m", "property": "altermagnetism and spin splitting", "method": {"name": "r²SCAN+U (U = 2.4 eV on Ni)", "program": "our DFT code", "known_error": "Its classing of a given order agreed with a second analysis for all 137 antiferromagnets in our tests, so it is as sure as the calculated order and structure."}, "notes": ["The values leave out spin–orbit coupling.", "The remaining notes are on the crystal's structure and ground state.", "r²SCAN+U can choose the wrong magnetic order, or give one to a crystal that really has none."], "caution": "The crystal's structure or ground state is in some doubt; see the notes after the results.", "values": {"is_altermagnet": false, "largest_spin_moment_within_a_sphere_μB": 1.53}, "structure": {"cell": {"a": 5.249, "b": 9.02, "c": 6.476, "beta": 106.15}, "sites": [["Ag", "4g", 0, 0.1641, 0], ["Ni", "4h", 0, 0.3365, 0.5], ["Sb", "2c", 0, 0, 0.5], ["O", "4i", 0.379, 0, 0.6597], ["O", "8j", 0.0992, 0.1668, 0.3316]], "relaxed_in": "r²SCAN+U (U = 2.4 eV on Ni)", "starting_structure": "a calculated one from the Alexandria database"}, "ground_state": {"method": "r²SCAN+U", "program": "our DFT code", "energy_above_hull_meV_per_atom": 57, "magnetic_order": "antiferromagnetic"}, "repeats": [{"of": "an analysis of altermagnetism", "report": ["VASP calculated it again in r²SCAN+U, from its magnetic order and with no atom moved. The largest moment in an atom's sphere is 1.54 μB, where it was 1.53.", "Spin symmetry: it isn't an altermagnet, since a translation takes one spin's atoms to the other's, which makes the two spins' bands the same at every k-point. None of the orders that the ground state searched is one.", "VASP made no search of its own for magnetic orders."], "run_times": {"this_calculation": ["Our DFT code, r²SCAN+U single point, 4 runs (22 atoms, spin-polarised): from 14 s (20 k-points, light settings) to 30 s (40 k-points) on 4 vCPUs (AMD EPYC), summing to 89 s.", "Our DFT code, r²SCAN+U single point (22 atoms, 320 k-points, spin-polarised): 51 s on 16 vCPUs (Intel Xeon).", "Our DFT code, r²SCAN+U search for the lowest filling of the orbitals, 2 runs (22 atoms, 12 k-points, spin-polarised, light settings): 19 to 22 s each on 4 vCPUs (AMD EPYC)."]}}], "notes_on_the_results": {"notes": ["In the calculated order, spins are parallel out to 2.95 Å, and opposed in all of the Ni–Ni pairs at 3.05 Å. The real crystal's pattern can be another.", "It isn't an altermagnet, since a translation takes one spin's atoms to the other's, which makes the two spins' bands the same at every k-point. None of the orders that were searched is one.", "The remaining notes are on the crystal's structure and ground state.", "The crystal comes out as a metal with its U, which suits insulators: a U favours moments, and an order of charges or orbitals that would open a gap can be missed."]}}